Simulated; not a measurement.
{"formula": "Sr2FeO3Cl", "space_group": "P4/nmm", "property": "electric field gradients and quadrupole couplings", "method": {"name": "r²SCAN+U (U = 2.5 eV on Fe)", "program": "dft", "known_error": "In our tests on 74 crystals, none a known magnet or with a U, 83 quadrupole couplings lay typically 10% from the measured ones, but small ones can be far off, and in four salts with nearly degenerate d orbitals Fe's Mössbauer splittings were mostly 1.6 to 3 times too large."}, "notes": ["The gradients are for atoms at rest. Vzz is the tensor's principal value of largest size. A coupling is the size of eQVzz/h, for the isotope's tabulated quadrupole moment Q (Stone, IAEA, INDC(NDS)-0833, 2021). A site's number counts its element's sites in the structure's order.", "The gradients are those of the magnetic state, whose order, uneven filling of the orbitals or slight distortion can give a site a gradient or an asymmetry that the structure's symmetry forbids. Where it makes a site's atoms differ, the largest is given. An NQR line leaves out the hyperfine field of that order, which would split it.", "The remaining notes are on the crystal's structure and ground state.", "In our tests on oxides, the gap in r²SCAN with a U missed measured ones by 0.5 eV on average, and was about as often too wide as too narrow.", "r²SCAN+U can choose the wrong magnetic order, or give one to a crystal that really has none."], "values": {"sites": {"Sr1": {"Vzz_1e21_V_per_m2": -5.56, "asymmetry": 0.0, "isotope": "87Sr", "quadrupole_coupling_size_MHz": 41.0, "highest_NQR_line_MHz": 6.83}, "Sr2": {"Vzz_1e21_V_per_m2": 0.159, "asymmetry": 0.0, "isotope": "87Sr", "quadrupole_coupling_size_MHz": 1.18, "highest_NQR_line_MHz": 0.196}, "Fe": {"Vzz_1e21_V_per_m2": 3.43, "asymmetry": 0.0}, "O1": {"Vzz_1e21_V_per_m2": 1.41, "asymmetry": 0.01, "isotope": "17O", "quadrupole_coupling_size_MHz": 0.876, "highest_NQR_line_MHz": 0.263}, "O2": {"Vzz_1e21_V_per_m2": 5.31, "asymmetry": 0.69, "isotope": "17O", "quadrupole_coupling_size_MHz": 3.29, "highest_NQR_line_MHz": 0.915}, "Cl": {"Vzz_1e21_V_per_m2": 0.23, "asymmetry": 0.0, "Vzz_axis": "along c (along its bonds to Fe and Sr)", "isotope": "35Cl", "quadrupole_coupling_size_MHz": 0.463, "highest_NQR_line_MHz": 0.231}}}, "structure": {"origin_choice": 2, "cell": {"a": 3.931, "c": 14.375}, "sites": [["Sr", "2c", 0.25, 0.25, 0.0958], ["Sr", "2c", 0.25, 0.25, 0.343], ["Fe", "2c", 0.25, 0.25, 0.7937], ["O", "2c", 0.25, 0.25, 0.9256], ["O", "4f", 0.75, 0.25, 0.2297], ["Cl", "2c", 0.25, 0.25, 0.5764]], "relaxed_in": "r²SCAN+U (U = 2.5 eV on Fe)", "starting_structure": "a measured one from the Crystallography Open Database"}, "ground_state": {"method": "r²SCAN+U", "program": "dft", "energy_above_hull_meV_per_atom": 0, "magnetic_order": "antiferromagnetic"}, "notes_on_the_results": {"notes": ["By Löwdin's projections, Cl's p orbital along the axis of Vzz holds 1.83 electrons, and the two across it 1.82 each on average. These counts move charge from anions to cations, so they compare only between sites with like neighbours, and to about 0.03 electron. In our tests an imbalance of under 0.2 electron followed the gradient poorly."]}, "run_times": {"this_property": ["r²SCAN+U single point with electric field gradients (28 atoms, 100 k-points, spin-polarised): 32 s on 16 vCPUs (AMD EPYC).", "r²SCAN+U single point (28 atoms, 100 k-points, spin-polarised): 57 s on 16 vCPUs (AMD EPYC).", "Together these used 24 vCPU-minutes."]}}